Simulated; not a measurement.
{"formula": "Ba2Sn3", "space_group": "Cmce", "property": "relaxed structure and formation energy", "method": {"name": "r²SCAN", "program": "dft", "known_error": "On alloys and other crystals with few anions or none in our tests, it missed measured formation enthalpies by 0.05 eV per atom and volumes by 1.5% on average. Its competing phases and elements may have used any of our builds. Put on one zero, their energies agreed within 0.13 meV per atom in nine of ten, but about one magnetic run in fifty ended in another state."}, "notes": ["A learned potential took the relaxation's first steps, and DFT finished it. No distortion of lower symmetry was looked for, except any that an order of spins or orbitals brings, so the crystal may be unstable against one.", "The values with spin–orbit coupling rest on a further run, with no atom moved. All the others leave it out.", "The hull is built from a list of measured and predicted phases of these elements, in the same method. Most of those were relaxed by a learned potential and then loosely by DFT, which in a few left the potential's cell as it was.", "The states at the Fermi level are averaged over about 0.1 eV.", "A label such as Sn1 counts that element's sites, in the structure's order.", "The formation energy is relative to bcc Ba and grey Sn.", "Our list of phases has no other structure of this formula, so none was compared.", "r²SCAN puts grey tin, the reference for Sn, about 0.1 eV per atom too far below white tin, the metal (against the real difference in Mehl et al., arXiv:2010.07168). So a metal's formation energy can be about 0.1 eV too high for each Sn atom, as our fit to measured intermetallics also finds, with a wide scatter. That changes its energy above the hull only where elemental Sn is a competing phase."], "values": {"formation_energy_eV_per_atom": -0.668, "energy_above_hull_meV_per_atom": 88, "cohesive_energy_eV_per_atom": 3.44, "band_gap_eV": 0.0, "states_at_fermi_level_per_eV_per_atom": 0.59, "unenhanced_sommerfeld_coefficient_mJ_per_K2_per_mol_of_atoms": 1.4, "density_g_per_cm3": 5.89, "volume_Å3_per_atom": 35.56, "magnetic_order": "none", "formation_energy_with_spin_orbit_eV_per_atom": -0.67, "band_gap_with_spin_orbit_eV": 0.0, "states_at_fermi_level_with_spin_orbit_per_eV_per_atom": 0.6, "dimensions_of_bonding": 3, "is_polar": false, "nearest_neighbours_Å": {"Sn–Sn": 3.05, "Ba–Sn": 3.61}, "neighbours": {"Ba": "10 Sn at 3.61 to 4.24 Å and 5 Ba (1 at 4.07, 2 at 4.27 and 2 at 4.43 Å)", "Sn1": "4 Sn at 3.05 Å and 8 Ba (4 at 3.89, 2 at 4.03 and 2 at 4.24 Å)", "Sn2": "4 Sn (2 at 3.05 and 2 at 3.32 Å) and 6 Ba (2 at 3.61, 2 at 3.62 and 2 at 3.72 Å)"}, "lowest_mixture_of_other_formulas": [{"formula": "BaSn2", "space_group": "P-3m1", "share_of_atoms": 0.6, "formation_energy_eV_per_atom": -0.696, "structure_is_from": "the Materials Project"}, {"formula": "BaSn", "space_group": "Cmcm", "share_of_atoms": 0.4, "formation_energy_eV_per_atom": -0.846, "structure_is_from": "the Materials Project"}], "energy_above_that_mixture_meV_per_atom": 88}, "structure": {"cell": {"a": 6.635, "b": 11.927, "c": 8.986}, "sites": [["Ba", "8f", 0, 0.1529, 0.4], ["Sn", "4a", 0, 0, 0], ["Sn", "8e", 0.25, 0.3978, 0.25]], "relaxed_in": "r²SCAN", "before_relaxation": {"source": "a calculated one from the Alexandria database", "space_group": "Cmce", "cell": {"a": 6.662, "b": 11.971, "c": 9.072}, "sites": [["Ba", "8f", 0, 0.1535, 0.4003], ["Sn", "4a", 0, 0, 0], ["Sn", "8e", 0.25, 0.3983, 0.25]]}}, "notes_on_the_results": {"notes": ["No lower state came from starting with parallel or opposed spins."]}, "run_times": {"relaxation_and_ground_state": ["The learned potential PET-MAD, first guess at the structure, which DFT may not use (10 atoms): 12 s on 4 vCPUs (AMD EPYC).", "r²SCAN single point, 7 runs (10 atoms): from 10 s (128 k-points, light settings) to 47 s (96 k-points, spin-polarised, light settings) on 4 vCPUs (AMD EPYC), summing to 2.5 min.", "r²SCAN single point, 3 runs (spin-polarised, light settings): from 10 s (10 atoms, 96 k-points) to 23 s (20 atoms, 64 k-points) on 16 vCPUs (AMD EPYC), summing to 47 s.", "r²SCAN relaxation, 2 runs (10 atoms): 13 s (120 k-points, 6 steps) and 16 s (240 k-points, 4 steps) on 16 vCPUs (AMD EPYC).", "r²SCAN single point with band energies (10 atoms, 144 k-points, bands at 133 k-points): 9 s on 16 vCPUs (AMD EPYC).", "r²SCAN single point with density of states (10 atoms, 90 k-points, 720-point k-mesh for the density of states): 10 s on 16 vCPUs (AMD EPYC).", "r²SCAN+SOC single point with density of states (10 atoms, 90 k-points, 720-point k-mesh for the density of states): 35 s on 16 vCPUs (AMD EPYC).", "Together these used 46 vCPU-minutes."]}}